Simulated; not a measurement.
{"title": "A matched pair for the selective deposition of Ru: Ru(EtCp)₂, with EtI as the inhibitor, on Ru(0001) and on SiOCH", "precursor": "Ru(EtCp)₂ [bis(ethylcyclopentadienyl)ruthenium]", "inhibitor": "EtI [iodoethane]", "series": ["Selective deposition: Ru(EtCp)₂ [bis(ethylcyclopentadienyl)ruthenium], after each inhibitor, on two surfaces. The first is bare Ru(0001), and the second is methylated amorphous SiO₂ (a model of SiOCH), with 2.8 Si–CH₃ and 1.4 OH per nm²"], "method": "Plane-wave PAW DFT, on periodic slabs. Learned potentials quenched any glass and proposed the poses and paths, and r²SCAN+rVV10 refined the lowest, so it gives the structures, bond lengths and charges. The other functionals' energies are single points on those structures, with hybrids only where the slab has a gap. A lower pose or path may exist, and only a few sorts of first reaction were searched. On a layer those were up to three sorts at what is left of the surface, and one attack on the inhibitor.", "known_errors": "Such calculations failed our test of whether they predict a measured selectivity. A kinetic rule, which we fixed beforehand, turned their energies into a call of growth on one surface, on the other, or with no selectivity. It was right for 22 of 50 published cases (44%), where always saying “no selectivity” is right for 25. Of the 25 selective cases it got 6 and had 3 backwards, and it called 9 of the other 25 selective. Where all the functionals agreed it was right for 19 of 38. On 24 further cases it got 11, as does that same guess. This tests the slabs, the energies and that rule together, and says nothing of any one energy's accuracy. The simpler comparisons of rates that are given here weren't tested themselves, and neither they nor the methods' agreement should be read as a forecast of whether or where a film grows. Each surface is one small, ideal patch, which is taken to stay as it is. A rate is that of the most reactive site that was found, however scarce, so a face with few such sites can seem as reactive as one with many. Steps, grain boundaries, dirt, later reactions, the precursor's decomposition in the gas and the growth of nuclei are left out, so a ratio of first steps' rates isn't a film's selectivity. This method's transition states missed our check against measurements: r²SCAN+rVV10 put 18 of 19, mostly of small molecules on silicon and metals, lower against the gas than experiments do, and was off by 0.38 eV on average (76% of their mean size, or 3.7 decades in a rate at 250 °C), and rev-vdW-DF2 by 0.30 eV (59%). A second check judged r²SCAN+rVV10's mean errors by pass marks that we fixed beforehand. Its measurements are mostly of small molecules, and its desorptions mostly of weakly bound ones, near 200 K. The 55 free-energy barriers to desorption from metals were 22% off, mostly too high, which passes, but is no better than guessing one value for all (rev-vdW-DF2 was 30% off, mostly too low, and misses). Without Au and Ag r²SCAN+rVV10's error is 32%, which would miss. The 31 on bare oxides and graphite were 18% off, which passes (rev-vdW-DF2 was 29% off, and misses). The 20 prefactors of desorption were 1.5 decades off, mostly too high, which only just passes, but is no better than guessing one value for all. The 16 free-energy barriers to a first reaction on metals were 26% off, mostly too low, which misses (rev-vdW-DF2 was 26% off, mostly too low, and misses). The 14 free-energy barriers to a layer's decomposition on metals were 51% off, mostly too high, which misses, and is no better than guessing one value for all (rev-vdW-DF2 was 50% off, and misses). The worst was four times too high, in a perfect layer that left its fragments no free site, and 3 more layers gave no value. The 10 chances that a precursor reacts at a collision were 4.2 decades off, too high in 8, which misses, and is no better than guessing one value for all (rev-vdW-DF2 was 4.0 decades off, too high in 8, and misses). About half of those references are our estimates from the dose that saturates a face, whereas the calculation is for its best site. The 12 chances that H₂ or CH₄ reacts at a collision with a metal were 1.6 decades off, too high in 12, which passes (rev-vdW-DF2 was 1.0 decades off, too high in 10, and passes). The 43 full layers' densities were 27% off, which misses. On metals the outcome was right for 42 of 43 molecules that react on heating, and 18 of 27 that leave whole, which misses. Another 5 of its slowest cases hadn't ended. No rate was checked for a precursor of Mo, Ru or Hf, on a native oxide, or for any precursor on a layer. The SiOCH slab may not be in its lowest form. ", "definitions": "Energies are electronic ones, in eV, with no zero-point term. A binding energy, a top and a reaction energy count from the surface and the molecule apart, and are negative where they lie lower. A reaction's top is its highest saddle, or what stands in for one, and its products may lie higher still. Its barrier is that top above the whole molecule's bound state, as it's given. No barrier was searched between that state and the gas or a path's start, so the desorption barrier is taken as the binding's size. A reaction's values are those of the site where its path was followed, and its product may lie lower at another. A table of the fastest reaction's rates takes each method's own fastest at each temperature. But on a layer each reaction's way in from the gas was followed too, and gives the top where it's the harder step. A star marks what is bound to the surface, and ·H a molecule or ligand that has taken up a hydrogen.", "rates": {"about": "Rates are by transition-state theory, from each named method's energies on r²SCAN+rVV10's structures, with a value for each temperature. The spread is the range of the methods' logarithms. rev-vdW-DF2 and optB88-vdW are close kin, so their agreement shows little. Gases are ideal, with their translation, rigid rotation, symmetry number and spin. Calculated vibrations are r²SCAN+rVV10's harmonic ones, of the whole molecule and of the surface's light atoms that it engages. A small imaginary one counts as real, and any under 50 cm⁻¹ is raised to that. Estimated vibrations come from a rule of ours, which turns a gas's rigid motions into soft vibrations and is fitted to calculated ones, so their prefactors are only typical ones. On 919 calculated states, most of them outside that fit, it misses the free energy's thermal part by 12% on average (about 13-fold in a rate at 280 °C), and by far more with bulky ligands, so it's shifted to match a like calculated state where there is one. For a bulky precursor that is bonded or reacting on an insulator's layer, that shift instead comes from fits of ours to how tightly its structure is held, made on about 4,000 calculated states. With each face left out in turn, they miss those states' thermal part by 5% on average (about threefold in a rate at 250 °C). They're less sure in the most crowded states, and at a top that is no saddle. On a conductor's layer the same fits are used, and are less sure, since they were made on insulators. They're corrected there by half of their mean miss on the clean face, for that precursor or else for others. Every site is taken to cover 0.2 nm², to match the calculated one, to ignore its neighbours and to trap each molecule that strikes it while it's empty. Desorption follows from that by detailed balance. “At once” marks a constant over kT/h, about 10¹³ s⁻¹, where this theory fails and no spread is given. A reaction's rate is how fast an unreacted site is converted for good, if that were its only reaction. A product can fall back until its by-product leaves, or until a further step uses it up, which is assumed to take a second. Only the time that a site spends unreacted is counted, so a rate can exceed that step's. An H atom that splits off an arriving molecule on a metal is assumed not to return. The rate includes the wait for a molecule, so it can't exceed the collisions, and methods that all reach that limit may still differ on the barrier. Tunnelling, other conformers and a weakly bound molecule's free gliding are left out, so the spread isn't the whole error. These are single steps on an ideal face, and not rates of growth.", "celsius": [150, 250, 350], "pressures_Pa": {"precursor": 10, "inhibitor": 100}}, "surfaces": {"Ru(0001)": {"is": "bare Ru(0001)", "work_function_eV": {"r²SCAN+rVV10": 5.15}}, "SiOCH": {"is": "methylated amorphous SiO₂ (a model of SiOCH), with 2.8 Si–CH₃ and 1.4 OH per nm²", "note": "This is one patch of 1.5 nm² of one glass, whose sites differ from each other and from other patches'. It has strained small rings, and hollows about 5 Å deep. Its methyls are all on top, where a real low-k film also has them inside, and often pores.", "slab's_band_edges_from_the_vacuum_eV": {"r²SCAN+rVV10": {"highest_filled": -7.73, "lowest_empty": -1.43}, "HSE06-D3(BJ)": {"highest_filled": -8.57, "lowest_empty": -1.24}}}}, "precursor_on_the_clean_surfaces": {"Ru(0001)": {"cell": "1.01 nm², 64 atoms before the gas, 3×3 k-points and 510 eV", "doubts": ["Some of these results are doubtful; see the notes after them."], "whole_molecule": {"held_by": "3 bonds between its Ru and the face's Ru and 5 bonds between its C and the face's Ru", "shortest_distances_Å": {"its Ru to the face's Ru": 2.56, "its C to the face's Ru": 2.14}, "its_most_stretched_bond": "Ru–C, by 114%", "bader_charge_of_the_bound_molecule_e": -0.38, "binding_energy_eV": {"r²SCAN+rVV10": -3.15, "rev-vdW-DF2": -2.7, "optB88-vdW": -2.62, "spread": "0.53 eV (17%)"}, "vibrations": "calculated", "desorption": {"log10_prefactor_per_second_at_250_C": 18.1, "log10_rate_constant_per_second": {"r²SCAN+rVV10": [-20.3, -13.0, -8.0], "rev-vdW-DF2": [-15.0, -8.6, -4.3], "optB88-vdW": [-14.0, -7.9, -3.7], "spread": [6.3, 5.1, 4.3]}}}, "fastest_reaction_by_r²SCAN+rVV10_at_250_C": {"equation": "Ru(EtCp)₂ → C₁₄H₁₇Ru* + H*, by C–H scission", "doubts": ["Its top is the highest structure on the lowest way through all that DFT's search calculated, and may be no true saddle.", "Some of these results are doubtful; see the notes after them."], "sort": "scission of one of its C–H bonds", "lengths_at_its_top_Å": {"C–H, parting": 1.44}, "bader_charge_of_the_gas's_atoms_at_its_end_e": -0.59, "barrier_eV": {"r²SCAN+rVV10": 0.21, "rev-vdW-DF2": 0.18, "optB88-vdW": 0.22, "spread": "0.04 eV (19%)"}, "reaction_energy_eV": {"r²SCAN+rVV10": -3.94, "rev-vdW-DF2": -3.44, "optB88-vdW": -3.31, "spread": "0.63 eV (16%)"}, "vibrations": "calculated", "log10_prefactor_per_second_at_250_C": 13.0, "notes_on_the_results": {"doubts": ["An approximate top stands in for its transition state, so its rate is rough.", "On its path the molecule comes near its periodic image, so the values include that contact."]}}, "log10_rate_of_the_fastest_reaction_per_site_per_second": {"r²SCAN+rVV10": [4.2, 4.1, 4.1], "rev-vdW-DF2": [4.2, 4.1, 4.1], "optB88-vdW": [4.2, 4.1, 4.1], "spread": [0.0, 0.0, 0.0]}, "other_reactions": [{"equation": "Ru(EtCp)₂ → Ru(EtCp)* + EtCp*", "no_result": "DFT followed it, but its top, its product or its rate was unsound, so its values are left out. As calculated it wasn't clearly faster than those that are given, though it might be."}], "notes_on_the_results": {"doubts": ["The bound molecule comes within 2.3 Å of its periodic image, so its energy includes that contact.", "The bound molecule has a bond far longer than in the gas (Ru–C, by 114%), so it's only loosely called whole. Its binding, and the barriers that count from it, are those of a molecule that has already opened or partly come apart."]}}, "SiOCH": {"cell": "1.45 nm², 109 atoms before the gas, 1×1 k-points and 540 eV", "whole_molecule": {"held_by": "no bond or hydrogen bond, going by distances", "shortest_distances_Å": {"its C to the face's H": 2.1}, "bader_charge_of_the_bound_molecule_e": 0.03, "binding_energy_eV": {"r²SCAN+rVV10": -0.84, "rev-vdW-DF2": -0.77, "optB88-vdW": -1.1, "HSE06-D3(BJ)": -0.97, "ωB97M-V": -0.9, "spread": "0.33 eV (39%)"}, "vibrations": "calculated", "desorption": {"log10_prefactor_per_second_at_250_C": 17.3, "log10_rate_constant_per_second": {"r²SCAN+rVV10": [8.6, 10.3, 11.4], "rev-vdW-DF2": [9.3, 10.9, 11.9], "optB88-vdW": [5.5, 7.8, 9.3], "HSE06-D3(BJ)": [7.0, 9.0, 10.3], "ωB97M-V": [7.8, 9.6, 10.8], "spread": [3.8, 3.1, 2.6]}}}, "fastest_reaction_by_r²SCAN+rVV10_at_250_C": {"equation": "O–H* + Ru(EtCp)₂ → O–Ru(EtCp)* + EtCpH", "doubts": ["Some of these results are doubtful; see the notes after them."], "sort": "exchange of its EtCp with the face's O–H", "lengths_at_its_top_Å": {"O–H, parting": 1.24, "H–C, forming": 1.35, "Ru–O, forming": 2.17}, "barrier_eV": {"r²SCAN+rVV10": 2.02, "rev-vdW-DF2": 1.98, "optB88-vdW": 1.91, "HSE06-D3(BJ)": 2.21, "ωB97M-V": 2.35, "spread": "0.44 eV (22%)"}, "reaction_energy_with_the_by_product_in_the_gas_eV": {"r²SCAN+rVV10": 1.98, "rev-vdW-DF2": 1.89, "optB88-vdW": 1.57, "HSE06-D3(BJ)": 1.96, "ωB97M-V": 2.02, "spread": "0.45 eV (23%)"}, "desorption_barrier_of_the_by_product_eV": {"r²SCAN+rVV10": 1.73, "rev-vdW-DF2": 1.62, "optB88-vdW": 1.71, "HSE06-D3(BJ)": 1.57, "ωB97M-V": 1.57, "spread": "0.16 eV (9%)"}, "vibrations": "calculated", "log10_prefactor_per_second_at_250_C": 12.2, "notes_on_the_results": {"doubts": ["A stretch of its way has no located saddle, and a higher one may lie there."]}}, "log10_rate_of_the_fastest_reaction_per_site_per_second": {"r²SCAN+rVV10": [-18.6, -14.5, -11.5], "rev-vdW-DF2": [-17.8, -13.6, -10.9], "optB88-vdW": [-13.9, -10.6, -8.3], "HSE06-D3(BJ)": [-18.7, -14.3, -11.4], "ωB97M-V": [-19.5, -15.1, -12.5], "spread": [5.6, 4.5, 4.2]}}}, "inhibitor_on_the_clean_surfaces": {"Ru(0001)": {"cell": "1.01 nm², 64 atoms before the gas, 3×3 k-points and 510 eV", "whole_molecule": {"held_by": "3 bonds between its I and the face's Ru", "shortest_distances_Å": {"its I to the face's Ru": 2.68}, "its_most_stretched_bond": "C–I, by 4%", "bader_charge_of_the_bound_molecule_e": 0.11, "binding_energy_eV": {"r²SCAN+rVV10": -1.62, "rev-vdW-DF2": -1.41, "optB88-vdW": -1.37, "spread": "0.25 eV (15%)"}, "vibrations": "calculated", "desorption": {"log10_prefactor_per_second_at_250_C": 16.3, "log10_rate_constant_per_second": {"r²SCAN+rVV10": [-2.1, 1.5, 3.8], "rev-vdW-DF2": [0.5, 3.5, 5.5], "optB88-vdW": [0.9, 3.9, 5.9], "spread": [3.0, 2.4, 2.1]}}}, "fastest_reaction_by_r²SCAN+rVV10_at_250_C": {"equation": "EtI → C₂H₄* + I* + H*, in which further bonds part too", "doubts": ["Some of these results are doubtful; see the notes after them."], "sort": "scission of one of its C–H bonds", "lengths_at_its_top_Å": {"C–H, parting": 1.17}, "bader_charge_of_the_gas's_atoms_at_its_end_e": -0.84, "barrier_eV": {"r²SCAN+rVV10": 0.14, "rev-vdW-DF2": 0.12, "optB88-vdW": 0.13, "spread": "0.02 eV (14%)"}, "top_eV": {"r²SCAN+rVV10": -1.48, "rev-vdW-DF2": -1.29, "optB88-vdW": -1.24, "spread": "0.24 eV (16%)"}, "reaction_energy_eV": {"r²SCAN+rVV10": -3.89, "rev-vdW-DF2": -3.39, "optB88-vdW": -3.15, "spread": "0.74 eV (19%)"}, "vibrations": "calculated", "log10_prefactor_per_second_at_250_C": 13.6, "notes_on_the_results": {"doubts": ["Another proposed path, which might be lower, came to nothing in DFT.", "Bonds other than its own changed too, and the energies include that.", "Its reaction energy is that of a lower form of the product, to which no way was calculated."]}}, "log10_rate_of_the_fastest_reaction_per_site_per_second": {"r²SCAN+rVV10": [5.3, 5.3, 5.2], "rev-vdW-DF2": [5.3, 5.3, 5.2], "optB88-vdW": [5.3, 5.3, 5.2], "spread": [0.0, 0.0, 0.0]}, "other_reactions": [{"equation": "EtI → I* + C₂H₅*", "r²SCAN+rVV10": {"reaction_energy_eV": -3.34}}]}, "SiOCH": {"cell": "1.45 nm², 109 atoms before the gas, 1×1 k-points and 540 eV", "whole_molecule": {"held_by": "1 hydrogen bond between its I and the face's H", "shortest_distances_Å": {"its I to the face's H": 2.67}, "bader_charge_of_the_bound_molecule_e": 0.04, "binding_energy_eV": {"r²SCAN+rVV10": -0.54, "rev-vdW-DF2": -0.53, "optB88-vdW": -0.73, "HSE06-D3(BJ)": -0.7, "ωB97M-V": -0.58, "spread": "0.20 eV (37%)"}, "vibrations": "calculated", "desorption": {"log10_prefactor_per_second_at_250_C": 16.5, "log10_rate_constant_per_second": {"r²SCAN+rVV10": [11.4, 12.4, 13.1], "rev-vdW-DF2": [11.6, 12.5, "at once"], "optB88-vdW": [9.2, 10.6, 11.5], "HSE06-D3(BJ)": [9.6, 10.9, 11.8], "ωB97M-V": [10.9, 12.0, 12.7], "spread": [2.4, 1.9, null]}}}, "fastest_reaction_by_r²SCAN+rVV10_at_250_C": {"equation": "O–H* + EtI → O–C₂H₅* + HI", "sort": "exchange of its I with the face's O–H", "lengths_at_its_top_Å": {"O–H, parting": 1.0, "C–I, parting": 3.28, "H–I, forming": 2.28, "C–O, forming": 2.32}, "barrier_eV": {"r²SCAN+rVV10": 2.09, "rev-vdW-DF2": 2.01, "optB88-vdW": 2.06, "HSE06-D3(BJ)": 2.35, "spread": "0.34 eV (16%)"}, "top_eV": {"r²SCAN+rVV10": 1.55, "rev-vdW-DF2": 1.48, "optB88-vdW": 1.33, "HSE06-D3(BJ)": 1.65, "spread": "0.32 eV (21%)"}, "reaction_energy_with_the_by_product_in_the_gas_eV": {"r²SCAN+rVV10": 0.25, "rev-vdW-DF2": 0.23, "optB88-vdW": 0.14, "HSE06-D3(BJ)": 0.23, "spread": "0.11 eV (44%)"}, "desorption_barrier_of_the_by_product_eV": {"r²SCAN+rVV10": 0.3, "rev-vdW-DF2": 0.29, "optB88-vdW": 0.34, "HSE06-D3(BJ)": 0.35, "spread": "0.06 eV (20%)"}, "vibrations": "calculated", "log10_prefactor_per_second_at_250_C": 13.0}, "log10_rate_of_the_fastest_reaction_per_site_per_second": {"r²SCAN+rVV10": [-17.1, -13.5, -11.1], "rev-vdW-DF2": [-16.2, -12.8, -10.5], "optB88-vdW": [-14.5, -11.4, -9.3], "HSE06-D3(BJ)": [-18.3, -14.5, -11.9], "spread": [3.8, 3.1, 2.6]}}}, "inhibitor_layers": {"Ru(0001)": {"form": "a layer of C₂H₄ and I from EtI, held by C–Ru bonds (EtI → C₂H₄* + I* + ½ H₂)", "doubts": ["Some of these results are doubtful; see the notes after them."], "molecules_in_the_cell": 4, "molecules_per_nm2": 2.5, "height_Å": 2.7, "bonds_to_the_face_of_its_largest_fragment": {"C–Ru": {"for_each_molecule": 4.0, "mean_Å": 2.29}}, "share_of_the_face_hidden_from_above": 0.78, "widest_opening_from_above_Å": 2.9, "widest_opening_with_one_missing_Å": 5.2, "energy_of_adding_the_first_eV": {"r²SCAN+rVV10": -3.25, "rev-vdW-DF2": -2.88, "optB88-vdW": -2.7, "spread": "0.55 eV (17%)"}, "notes_on_the_results": {"doubts": ["A lone molecule's first product reacted further as DFT relaxed it, and the layer is of what it became. In a crowded layer that might not happen."]}}, "SiOCH": {"no_layer": "No layer was built, since by r²SCAN+rVV10 the whole molecule leaves within a second even at 100 °C, and no reaction that was found would leave a lasting product within an hour at 1 kPa and up to 400 °C."}}, "precursor_on_a_full_layer": {"Ru(0001)": {"cell": "1.57 nm², with 128 atoms in the slab and its layer, 2×2 k-points and a cutoff of 510 eV", "not_searched": ["The clean face's reaction Ru(EtCp)₂ → Ru(EtCp)* + EtCp* wasn't searched here."], "whole_molecule": {"held_by": "no bond or hydrogen bond, going by distances", "shortest_distances_Å": {"its H to an inhibitor's I": 3.12}, "height_of_its_Ru_above_the_undisturbed_layer's_highest_heavy_atom_Å": 3.3, "bader_charge_of_the_bound_molecule_e": -0.04, "binding_energy_eV": {"r²SCAN+rVV10": -0.98, "rev-vdW-DF2": -0.8, "optB88-vdW": -1.05, "spread": "0.25 eV (26%)"}, "vibrations": "estimated", "desorption": {"log10_prefactor_per_second_at_250_C": 18.2, "log10_rate_constant_per_second": {"r²SCAN+rVV10": [7.9, 9.9, 11.2], "rev-vdW-DF2": [10.0, 11.6, 12.7], "optB88-vdW": [7.0, 9.2, 10.6], "spread": [3.0, 2.4, 2.1]}}}, "fastest_reaction_by_r²SCAN+rVV10_at_250_C": {"equation": "Ru(EtCp)₂ → C₁₄H₁₇Ru* + H*, by C–H scission", "doubts": ["Some of these results are doubtful; see the notes after them."], "sort": "scission of one of its C–H bonds", "lengths_at_its_top_Å": {"C–H, parting": 1.65}, "barrier_eV": {"r²SCAN+rVV10": 1.36, "rev-vdW-DF2": 1.4, "optB88-vdW": 1.55, "spread": "0.19 eV (14%)"}, "reaction_energy_eV": {"r²SCAN+rVV10": -0.1, "rev-vdW-DF2": 0.16, "optB88-vdW": 0.0, "spread": "0.26 eV (260%)"}, "vibrations": "estimated", "log10_prefactor_per_second_at_250_C": 13.1, "notes_on_the_results": {"doubts": ["By r²SCAN+rVV10 at 250 °C its H could return within a second, so its rate holds only if that H is carried off.", "The search moved inhibitors by up to 1.6 Å across the face, and the energies include that. No barrier to those moves was calculated, so the layer may block more than this shows."]}}, "log10_rate_of_the_fastest_reaction_per_site_per_second": {"r²SCAN+rVV10": [-4.3, -3.7, -3.3], "rev-vdW-DF2": [-6.8, -5.8, -5.0], "optB88-vdW": [-5.7, -4.9, -4.3], "spread": [2.5, 2.1, 1.7]}}}, "precursor_on_a_layer_with_one_molecule_missing": {"Ru(0001)": {"cell": "1.57 nm², with 121 atoms in the slab and its layer, 2×2 k-points and a cutoff of 510 eV", "not_searched": ["No further reaction was searched, since in the learned potential the precursor reacts freely with the face itself."], "whole_molecule": {"held_by": "bonding of its C to the face's Ru", "shortest_distances_Å": {"its C to the face's Ru": 2.4}, "height_of_its_Ru_above_the_undisturbed_layer's_highest_heavy_atom_Å": 2.0, "bader_charge_of_the_bound_molecule_e": -0.07, "binding_energy_eV": {"r²SCAN+rVV10": -1.35, "rev-vdW-DF2": -0.99, "optB88-vdW": -1.11, "spread": "0.36 eV (27%)"}, "vibrations": "estimated", "desorption": {"log10_prefactor_per_second_at_250_C": 17.8, "log10_rate_constant_per_second": {"r²SCAN+rVV10": [2.1, 5.1, 7.1], "rev-vdW-DF2": [6.4, 8.6, 10.0], "optB88-vdW": [4.9, 7.4, 9.1], "spread": [4.3, 3.5, 2.9]}}}, "fastest_reaction_by_r²SCAN+rVV10_at_250_C": {"equation": "Ru(EtCp)₂ → C₁₄H₁₇Ru* + H*, by C–H scission", "sort": "scission of one of its C–H bonds", "lengths_at_its_top_Å": {"C–H, parting": 1.52}, "barrier_eV": {"r²SCAN+rVV10": 0.23, "rev-vdW-DF2": 0.25, "optB88-vdW": 0.28, "spread": "0.05 eV (22%)"}, "top_eV": {"r²SCAN+rVV10": -1.12, "rev-vdW-DF2": -0.74, "optB88-vdW": -0.83, "spread": "0.38 eV (34%)"}, "reaction_energy_eV": {"r²SCAN+rVV10": -1.94, "rev-vdW-DF2": -1.53, "optB88-vdW": -1.58, "spread": "0.41 eV (21%)"}, "vibrations": "estimated", "log10_prefactor_per_second_at_250_C": 12.6}, "log10_rate_of_the_fastest_reaction_per_site_per_second": {"r²SCAN+rVV10": [4.2, 4.1, 4.1], "rev-vdW-DF2": [4.2, 4.1, 4.1], "optB88-vdW": [4.2, 4.1, 4.1], "spread": [0.0, 0.0, 0.0]}}}, "comparison": {"about": "These are calculated steps on ideal slabs, and no forecast of whether or where a film grows, even where the methods agree. A rule that we built on such steps called 22 of 50 published cases of selective deposition rightly (44%), where always saying “no selectivity” gets 25. What follows comes from the same states as the rates above. The precursor's uptake is how often an empty site gains it for at least a second. Where the bound molecule stays that long, every collision is assumed to count, less any that a calculated saddle before that state turns back. Otherwise it's the collisions times the chance of its likeliest reaction that leaves its central atom there. It has a range where a product can fall back or carry that atom off, or where the whole molecule, if it ignored its neighbours, would fill most sites but leaves within a second, as the further step that uses that state up takes a second or no time. Where r²SCAN+rVV10 has a by-product leave within that second, its calculated exit is the further step, and gives no range. By our own criterion the inhibitor stays where a lone molecule takes the layer's form within 100 s at 100 Pa, and then can't return to the gas within a second. A form that loses an H to a metal, or an acidic one to a bare metallic nitride's N or a metal's adsorbed O (whose hop to the metal is assumed), stays instead unless it's over 0.2 eV uphill in free energy, with that H adsorbed or gone as H₂ at 0.1 Pa, and always where we lack the H's energy. The layer is then taken to be complete, unless heat removes one of its molecules, or takes one over the top of a scission on a metal (other than a β hydrogen's), within a second, which may only thin it, and the precursor then has no rate. Nor has it where a form that wouldn't last crosses such a top, or loses one of two fragments other than H, sooner than it returns to the gas. Otherwise, where no form stays the surface is taken to be clean, though a few molecules may still break there, and where only another form does, whose layer wasn't calculated, the precursor has no rate. A layer is full by our own cut-off on what a further molecule gains, and a missing molecule's site is as it was before the inhibitor came. Further bonds, cross-links and reactions of a molecule's leftover ligands are left out, and only a few sorts of loss were searched. A form that has given off a by-product is assumed not to return, though on a hydroxylated oxide it might, by taking a neighbouring OH's proton.", "the_inhibitor's_fate": {"Ru(0001)": {"note": "These leave out its decomposition, which has no calculated rate.", "r²SCAN+rVV10": ["stays as fragments unless it decomposes", "stays as fragments unless it decomposes", "stays as fragments unless it decomposes"], "rev-vdW-DF2": ["stays as fragments unless it decomposes", "stays as fragments unless it decomposes", "stays as fragments unless it decomposes"], "optB88-vdW": ["stays as fragments unless it decomposes", "stays as fragments unless it decomposes", "stays as fragments unless it decomposes"]}, "SiOCH": {"r²SCAN+rVV10": ["reacts too slowly to stay", "reacts too slowly to stay", "reacts too slowly to stay"], "rev-vdW-DF2": ["reacts too slowly to stay", "reacts too slowly to stay", "reacts too slowly to stay"], "optB88-vdW": ["reacts too slowly to stay", "reacts too slowly to stay", "reacts too slowly to stay"], "HSE06-D3(BJ)": ["reacts too slowly to stay", "reacts too slowly to stay", "reacts too slowly to stay"]}}, "log10_of_the_precursor's_uptake_on_Ru(0001)_over_that_on_SiOCH": {"without the inhibitor": {"r²SCAN+rVV10": ["18.8 to 22.8", 18.6, 15.6], "rev-vdW-DF2": ["19.1 to 22.0", 17.8, 15.0], "optB88-vdW": ["14.4 to 18.1", 14.7, 12.4], "spread": [4.7, 3.9, 3.2]}}, "at_250_C": {"the inhibitor": "By r²SCAN+rVV10, on Ru(0001) the inhibitor stays as fragments unless it decomposes, and on SiOCH it reacts too slowly to stay. On Ru(0001) the layer is of what a lone molecule went on to become (EtI → C₂H₄* + I* + ½ H₂) after scission of one of its C–H bonds, which might not happen in a crowd. On Ru(0001) one more molecule would still lower the free energy, by about 0.3 eV, so a real layer may be denser, and may block better. On Ru(0001) no rate is given for the layer's loss by heat or H₂. The film's own surface is like Ru(0001), so in this model further doses of the inhibitor would fare on the film as they do there.", "without the inhibitor": "By r²SCAN+rVV10, on Ru(0001) the precursor binds by 3.2 eV and stays, and is assumed to be taken up at every collision, which is an upper limit, as any barrier on its way in is left out. On Ru(0001) its bound state already has a bond far longer than in the gas, and so is partly reacted. On SiOCH the precursor is taken up by reacting (O–H* + Ru(EtCp)₂ → O–Ru(EtCp)* + EtCpH), at under 10^-10 s⁻¹. On SiOCH part of that reaction's way has no calculated top, so the rate may be too high. Its calculated uptake is at least tenfold faster on Ru(0001) by all 3 methods."}}, "run_times": {"about": "Measured hours of all the calculations that this pair draws on, most of which other records share. A card is a GPU.", "programs": ["dft", "dft", "PET-MAD-S 1.6.0", "simple-dftd3 1.7"], "r²SCAN+rVV10": {"core_hours": 1380.88, "card_hours": 0.3}, "rev-vdW-DF2": {"core_hours": 114.67}, "optB88-vdW": {"core_hours": 150.38}, "HSE06-D3(BJ)": {"core_hours": 4.64, "card_hours": 0.03}, "ωB97M-V": {"core_hours": 2.76, "card_hours": 0.09}, "searches, and other runs": {"core_hours": 331.35, "card_hours": 0.16}}}